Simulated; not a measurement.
{"formula": "Cs2SbHCl6", "space_group": "Cm", "property": "Bader charges", "method": {"name": "r²SCAN+rVV10, with Bader's analysis of the density", "program": "our DFT code", "known_error": "In our tests on over 100 crystals, our DFT code's and VASP's mean charges of an element differed by 0.01 e in the median, and by about 0.3 e at most, in perchlorates, where our DFT code's match a calculation with all the electrons."}, "notes": ["Sites are numbered by element in the order of the structure's list, and are given only where an element's atoms differ by 0.05 e or more.", "A Bader charge is not an oxidation state: in a salt it's usually smaller, and in an alloy it also counts how the atoms share the space.", "Our own script averages the atoms' charges, and gives any maximum of the density on a bond between two like atoms of a non-metal or metalloid to those atoms.", "The values leave out spin–orbit coupling.", "The remaining notes are on the crystal's structure and ground state.", "The gap of a halide in r²SCAN+rVV10 is typically 25 to 35% too narrow, by our tests."], "caution": "The crystal's structure or ground state is in some doubt; see the notes after the results.", "structure": {"cell": {"a": 10.268, "b": 11.008, "c": 7.199, "beta": 133.99}, "sites": [["Cs", "4b", 0, 0.2443, 0], ["Sb", "2a", 0.4958, 0, 0.4963], ["H", "2a", 0.7966, 0, 0.2969], ["Cl", "2a", 0.266, 0, 0.0222], ["Cl", "2a", 0.2683, 0, 0.5165], ["Cl", "2a", 0.7891, 0, 0.4982], ["Cl", "2a", 0.7857, 0, 0.0647], ["Cl", "4b", 0.497, 0.238, 0.497]], "relaxed_in": "r²SCAN+rVV10", "starting_structure": "a calculated one from the Alexandria database"}, "values": {"mean_charges_e": {"Cs": 0.89, "Sb": 1.67, "H": 0.42, "Cl": -0.64}, "charges_of_unlike_sites_e": {"Cl1": -0.63, "Cl2": -0.62, "Cl3": -0.59, "Cl4": -0.63, "Cl5": -0.7}, "mean_basin_volumes_Å3": {"Cs": 38.1, "Sb": 18.9, "H": 2.6, "Cl": 32.5}}, "ground_state": {"method": "r²SCAN+rVV10", "program": "our DFT code", "energy_above_hull_meV_per_atom": 12, "magnetic_order": "none"}, "notes_on_the_results": {"notes": ["The remaining notes are on the crystal's structure and ground state.", "The crystal's relaxation moved far from the starting structure."]}, "run_times": {"this_property": ["Our DFT code, r²SCAN+rVV10 single point with Bader charges (10 atoms, 128 k-points): 73 s on 4 vCPUs (Intel Xeon)."]}}